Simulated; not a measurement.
{"formula": "BaAu(SeO3)2", "space_group": "C2/c", "property": "relaxed structure and formation energy", "method": {"name": "r²SCAN", "program": "dft", "known_error": "On oxides and halides in our tests, it missed measured formation enthalpies by 0.07 eV per atom and volumes by 1% on average. Its competing phases and elements may have used any of our builds. Put on one zero, their energies agreed within 0.13 meV per atom in nine of ten, but about one magnetic run in fifty ended in another state."}, "notes": ["The values with spin–orbit coupling rest on a further run, with no atom moved and the spins started along c. All the others leave it out.", "The hull is built from a list of measured and predicted phases of these elements, in the same method. Most of those were relaxed by a learned potential and then loosely by DFT, which in a few left the potential's cell as it was.", "In our tests the cohesive energies of 22 transition metals missed by 0.4 eV per atom on average, and a compound carries its elements' errors in proportion.", "A label such as O1 counts that element's sites, in the structure's order.", "The formation energy is relative to bcc Ba, fcc Au, trigonal Se and O₂ molecules.", "Our list of phases has no other structure of this formula, so none was compared.", "Its gap is called direct or indirect in the zone of the magnetic cell, which is twice as large as the crystal's primitive cell and folds its bands.", "r²SCAN can choose the wrong magnetic order, or give one to a crystal that really has none."], "caution": "Some of these results are doubtful; see the notes after them.", "values": {"formation_energy_eV_per_atom": -1.242, "energy_above_hull_meV_per_atom": 94, "cohesive_energy_eV_per_atom": 4.0, "band_gap_eV": 1.03, "gap_is_direct": false, "least_direct_gap_eV": 1.07, "density_g_per_cm3": 5.47, "volume_Å3_per_atom": 17.86, "magnetic_order": "antiferromagnetic", "kind_of_order_is_decided_in_this_method": true, "net_moment_μB_per_formula_unit": 0.0, "formation_energy_with_spin_orbit_eV_per_atom": -1.241, "band_gap_with_spin_orbit_eV": 0.99, "dimensions_of_bonding": 3, "is_polar": false, "nearest_neighbours_Å": {"Se–O": 1.67, "Au–O": 2.13, "Ba–O": 2.75}, "neighbours": {"Ba": "10 O (8 at 2.75 to 2.93 and 2 at 3.46 Å)", "Au": "4 O (2 at 2.13 and 2 at 2.17 Å) [AuO₄ square, angles 82 to 98°]", "Se": "3 O (1 at 1.67 and 2 at 1.73 Å) [SeO₃ trigonal pyramid]", "O1": "1 Se at 1.73 Å, 1 Au at 2.13 Å (Se–O–Au 118°) and 1 Ba at 2.79 Å", "O2": "1 Se at 1.73 Å, 1 Au at 2.17 Å (Se–O–Au 115°) and 1 Ba at 2.93 Å", "O3": "1 Se at 1.67 Å and 3 Ba (1 at 2.75, 1 at 2.89 and 1 at 3.46 Å)"}, "shortest_distances_of_other_pairs_Å": {"Ba–Se": 3.67}, "lowest_mixture_of_other_formulas": [{"formula": "BaSeO4", "space_group": "Pnma", "share_of_atoms": 0.6, "formation_energy_eV_per_atom": -1.875, "structure_is_from": "the Materials Project"}, {"formula": "SeO2", "space_group": "P4_2/mbc", "share_of_atoms": 0.3, "formation_energy_eV_per_atom": -0.705, "structure_is_from": "the Materials Project"}, {"formula": "Au", "share_of_atoms": 0.1}], "energy_above_that_mixture_meV_per_atom": 94}, "structure": {"cell": {"a": 8.061, "b": 5.405, "c": 16.4, "beta": 88.4}, "sites": [["Ba", "4e", 0, 0.0305, 0.25], ["Au", "4a", 0, 0, 0], ["Se", "8f", 0.1212, 0.4981, 0.3993], ["O", "8f", 0.0038, 0.2349, 0.8957], ["O", "8f", 0.0367, 0.2815, 0.092], ["O", "8f", 0.1746, 0.4684, 0.3004]], "relaxed_in": "r²SCAN", "before_relaxation": {"source": "a calculated one from the Open Quantum Materials Database", "space_group": "C2/c", "cell": {"a": 8.001, "b": 5.456, "c": 15.943, "beta": 90.18}, "sites": [["Ba", "4e", 0, 0.0481, 0.25], ["Au", "4a", 0, 0, 0], ["Se", "8f", 0.1322, 0.4951, 0.4037], ["O", "8f", 0.0287, 0.224, 0.8923], ["O", "8f", 0.0441, 0.3033, 0.0874], ["O", "8f", 0.1876, 0.4432, 0.3029]]}}, "notes_on_the_results": {"notes": ["DFT reaches this structure both by itself and after a learned potential has taken the relaxation's first steps. No distortion of lower symmetry was looked for, except any that an order of spins or orbitals brings, so the crystal may be unstable against one.", "Through its 10 O, Ba shares edges with 6 Ba, 2 Au and 4 Se, and corners with 2 Se. Through its 4 O, Au shares edges with 2 Ba, and corners with 4 Se. Through its 3 O, Se shares edges with 2 Ba, and corners with 1 Ba and 2 Au.", "Without a U, the gap in r²SCAN of a compound with moments on an open d shell can be several times too narrow."]}, "run_times": {"relaxation_and_ground_state": ["The learned potential PET-MAD, first guess at the structure, which DFT may not use (20 atoms): 12 s on 4 vCPUs (Intel Xeon).", "r²SCAN single point, 5 runs (20 atoms): from 12 s (30 k-points, light settings) to 22 s (24 k-points, spin-polarised) on 4 vCPUs (AMD EPYC), summing to 92 s.", "r²SCAN single point, 25 runs (spin-polarised): from 9 s (20 atoms, 30 k-points, light settings) to 91 s (80 atoms, 30 k-points) on 16 vCPUs (AMD EPYC), summing to 9.2 min.", "r²SCAN relaxation, 4 runs (spin-polarised): from 15 s (20 atoms, 24 k-points, 6 steps) to 70 s (80 atoms, 9 k-points, 8 steps) on 16 vCPUs (AMD EPYC), summing to 2.8 min.", "r²SCAN single point with band energies, 3 runs (40 atoms, spin-polarised): from 24 s (8 k-points, bands at 12 k-points) to 98 s (60 k-points, bands at 58 k-points) on 16 vCPUs (AMD EPYC), summing to 3.5 min.", "r²SCAN+SOC single point with band energies (40 atoms, 8 k-points, bands at 12 k-points): 69 s on 16 vCPUs (AMD EPYC).", "Together these used 4.5 vCPU-hours."]}}